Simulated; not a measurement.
{"formula": "RbZn2F6", "space_group": "P-31m", "property": "magnetic ground state among collinear orders", "method": {"name": "r²SCAN", "program": "dft", "known_error": "On oxides and halides that come out as metals without a U in our tests, it told rightly whether a magnet has a net moment or is an antiferromagnet in 25 of 44, and gave moments to 32 of 38 that have no magnetic order. Its competing phases and elements may have used any of our builds. Put on one zero, their energies agreed within 0.13 meV per atom in nine of ten, but about one magnetic run in fifty ended in another state."}, "notes": ["The moments are spins alone, and a site's is that within a sphere whose radius is about 0.4 of its atom's shortest bond.", "Without a U, r²SCAN can turn an insulating oxide or halide with moments into a metal.", "r²SCAN can give a metal moments that are too large, or that the real one lacks, and can choose the wrong order."], "caution": "Some of these results are doubtful; see the notes after them.", "structure": {"cell": {"a": 5.289, "c": 6.062}, "sites": [["Rb", "1a", 0, 0, 0], ["Zn", "2d", "1/3", "2/3", 0.5], ["F", "6k", 0.3888, 0, 0.3174]], "relaxed_in": "r²SCAN", "starting_structure": "a calculated one from the Alexandria database"}, "values": {"magnetic_order": "ferromagnetic", "kind_of_order_is_decided_in_this_method": false, "net_moment_μB_per_formula_unit": 1.0, "magnetisation_T": 0.079, "site_moments_μB": {"Zn": 0.17, "F": 0.12}, "spin_polarisation_at_fermi_level_percent": -100, "whole_band_gap_of_the_insulating_spin_eV": 6.47, "list_of_orders": [{"order": "parallel spins", "energy_meV_per_magnetic_atom": 0}, {"order": "spins opposed in all of the Zn–Zn pairs at 6.06 Å", "energy_meV_per_magnetic_atom": 0.0}, {"order": "no moments", "energy_meV_per_magnetic_atom": 59}]}, "ground_state": {"method": "r²SCAN", "program": "dft", "energy_above_hull_meV_per_atom": 42}, "notes_on_the_results": {"notes": ["By their coarse meshes of k-points, the list's energies can be several meV off.", "The polarisation is averaged over about 0.1 eV, and is negative since it favours the minority spin.", "The crystal lies 42 meV per atom above another structure of this formula, one built by analogy with a form of RbFe₂F₆, in space group Pnma.", "The magnetic order is undecided, since the lowest states are too close to rank with confidence. One of them has opposed spins and no net moment, and the values are for another.", "This is the lowest state found from 14 collinear starts. The list's distances and energies, per Zn, are from rougher runs with fewer k-points, on the structure relaxed from parallel spins. With the full k-points, and relaxed only where that promised a gain, the best other state lies within 0.1 meV per Zn of it.", "The Zn ions lie on a symmetry axis and, by a rough count from the net moment, may have their d level partly filled. Uniform strains that split it led to no clearly lower state, but no run started from a Jahn–Teller distortion that alternates from ion to ion. So r²SCAN could have missed a gap that needs such a distortion, or an order of the orbitals or charges.", "It is a half-metal, with its gap in the majority spin."]}}